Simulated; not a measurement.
{"formula": "Ca2Ni4ZnGa3", "space_group": "P-4m2", "property": "magnetic moments under pressure", "method": {"name": "r²SCAN, from cells of slightly less and more volume with the shape and atoms relaxed, at 0 K", "program": "dft", "known_error": "In our tests of r²SCAN on three strongly magnetic metals, the net moment's fall with pressure was within 12% of the measured one in two of them, but three times too small in YFe₂, and in 29 crystals whose d ln m/d ln V was 1 or more, another meta-GGA found no magnetic order in half, and typically differed by a factor of two in the rest."}, "caution": "The crystal's structure or ground state is in some doubt; see the notes after the results.", "structure": {"cell": {"a": 4.1, "c": 9.723}, "sites": [["Ca", "2g", 0, 0.5, 0.2467], ["Ni", "1a", 0, 0, 0], ["Ni", "1b", 0.5, 0.5, 0], ["Ni", "2g", 0, 0.5, 0.6321], ["Zn", "1c", 0.5, 0.5, 0.5], ["Ga", "1d", 0, 0, 0.5], ["Ga", "2g", 0, 0.5, 0.8761]], "relaxed_in": "r²SCAN", "starting_structure": "a calculated one from the Alexandria database"}, "values": {"log_moment_slope_with_log_volume": 2.33, "hydrostatic_bulk_modulus_GPa": 94.1}, "ground_state": {"method": "r²SCAN", "program": "dft", "energy_above_hull_meV_per_atom": 62, "magnetic_order": "ferromagnetic", "kind_of_order_is_decided_in_this_method": false}, "notes_on_the_results": {"notes": ["With 2% less and more volume (steps of 0.02 in ln V), and the shape and atoms relaxed, in the same magnetic order, the pressure changes by +1.95 and −1.81 GPa, which is a bulk modulus of 94.1 GPa. Each 1% of volume changes a by 0.47% and c by 0.07%.", "The integral of the spin density's size, which is 0.07 μB per atom, changes by −5.48% when squeezed and by +3.85% when stretched, so d ln m/d ln V is 2.33. The net moment changes by −0.035 and +0.024 μB per formula unit.", "The remaining notes are on the crystal's structure and ground state.", "The magnetic order is undecided, since the lowest states are too close to rank with confidence. DFT often gives a metal weak moments that the real one lacks, so this one's may not be real."]}, "run_times": {"this_property": ["r²SCAN relaxation in a fixed cell, 7 runs (10 atoms, 576 k-points, spin-polarised): from 28 s (1 step) to 91 s (4 steps) on 16 vCPUs (Intel Xeon), summing to 6.3 min."]}}